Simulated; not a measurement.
{"formula": "Sr2Pt4Al3Si", "space_group": "P-4m2", "property": "relaxed structure and formation energy", "method": {"name": "r²SCAN", "program": "our DFT code", "known_error": "On alloys and other crystals with few anions or none in our tests, it missed measured formation enthalpies by 0.05 eV per atom and volumes by 1.5% on average. Its competing phases and elements may have used any of our builds. Put on one zero, their energies agreed within 0.13 meV per atom in nine of ten, but about one magnetic run in fifty ended in another state."}, "notes": ["A learned potential took the relaxation's first steps, and DFT finished it. No distortion of lower symmetry was looked for, except any that an order of spins or orbitals brings, so the crystal may be unstable against one.", "The values with spin–orbit coupling rest on a further run, with no atom moved. All the others leave it out. In our tests on six compounds, our DFT code and VASP differed by 0.01 eV per atom on average in the coupling's effect on the formation energy.", "The hull is built from a list of measured and predicted phases of these elements, in the same method. Most of those were relaxed by a learned potential and then loosely by DFT, which in a few left the potential's cell as it was.", "In our tests the cohesive energies of 22 transition metals missed by 0.4 eV per atom on average, and a compound carries its elements' errors in proportion.", "The states at the Fermi level are averaged over about 0.1 eV.", "A label such as Pt1 counts that element's sites, in the structure's order.", "The formation energy is relative to fcc Sr (ferromagnetic in r²SCAN, unlike the real metal; the moments lower that metal by about 8 meV per Sr atom), fcc Pt, fcc Al and diamond Si.", "Our list of phases has no other structure of this formula, so none was compared."], "values": {"formation_energy_eV_per_atom": -1.027, "energy_above_hull_meV_per_atom": 60, "cohesive_energy_eV_per_atom": 5.2, "band_gap_eV": 0.0, "states_at_fermi_level_per_eV_per_atom": 0.46, "unenhanced_sommerfeld_coefficient_mJ_per_K2_per_mol_of_atoms": 1.1, "density_g_per_cm3": 9.13, "volume_Å3_per_atom": 19.35, "magnetic_order": "none", "formation_energy_with_spin_orbit_eV_per_atom": -1.005, "band_gap_with_spin_orbit_eV": 0.0, "states_at_fermi_level_with_spin_orbit_per_eV_per_atom": 0.49, "dimensions_of_bonding": 3, "is_polar": false, "nearest_neighbours_Å": {"Pt–Al": 2.51, "Pt–Si": 2.51, "Sr–Pt": 3.32}, "neighbours": {"Sr": "8 Pt (4 at 3.32 and 4 at 3.37 Å), 6 Al (2 at 3.33 and 4 at 3.36 Å) and 2 Si at 3.33 Å", "Pt1 and Pt2": "4 Al at 2.52 Å, 4 Pt at 3.12 Å and 4 Sr at 3.32 Å [distorted cuboctahedron]", "Pt3": "3 Al (2 at 2.51 and 1 at 2.54 Å), 2 Si at 2.51 Å and 4 Sr at 3.37 Å", "Al1": "4 Pt at 2.51 Å, 4 Si at 3.12 Å and 4 Sr at 3.33 Å", "Al2": "5 Pt (4 at 2.52 and 1 at 2.54 Å) and 4 Sr at 3.36 Å", "Si": "4 Pt at 2.51 Å, 4 Al at 3.12 Å and 4 Sr at 3.33 Å"}, "shortest_distances_of_other_pairs_Å": {"Al–Al": 3.97}, "lowest_mixture_of_other_formulas": [{"formula": "SrPt2Al2", "space_group": "I4/mmm", "share_of_atoms": 0.333, "formation_energy_eV_per_atom": -1.071, "structure_is_from": "OQMD"}, {"formula": "SrPtSi", "space_group": "P2_13", "share_of_atoms": 0.3, "formation_energy_eV_per_atom": -1.095, "structure_is_from": "the Materials Project"}, {"formula": "SrPt3Al2", "space_group": "P6/mmm", "share_of_atoms": 0.2, "formation_energy_eV_per_atom": -1.106}, {"formula": "Pt2Al3", "space_group": "P-3m1", "share_of_atoms": 0.167, "formation_energy_eV_per_atom": -1.083, "structure_is_from": "the Materials Project"}], "energy_above_that_mixture_meV_per_atom": 60}, "structure": {"cell": {"a": 4.409, "c": 9.954}, "sites": [["Sr", "2g", 0, 0.5, 0.2491], ["Pt", "1a", 0, 0, 0], ["Pt", "1b", 0.5, 0.5, 0], ["Pt", "2g", 0, 0.5, 0.6212], ["Al", "1c", 0.5, 0.5, 0.5], ["Al", "2g", 0, 0.5, 0.8765], ["Si", "1d", 0, 0, 0.5]], "relaxed_in": "r²SCAN", "before_relaxation": {"source": "a calculated one from the Alexandria database", "space_group": "P-4m2", "cell": {"a": 4.438, "c": 9.986}, "sites": [["Sr", "2g", 0, 0.5, 0.2496], ["Pt", "1a", 0, 0, 0], ["Pt", "1b", 0.5, 0.5, 0], ["Pt", "2g", 0, 0.5, 0.621], ["Al", "1c", 0.5, 0.5, 0.5], ["Al", "2g", 0, 0.5, 0.8761], ["Si", "1d", 0, 0, 0.5]]}}, "notes_on_the_results": {"notes": ["No lower state came from starting with parallel or opposed spins."]}, "run_times": {"relaxation_and_ground_state": ["The learned potential PET-MAD, first guess at the structure, which DFT may not use (10 atoms): 12 s on 4 vCPUs (AMD EPYC).", "Our DFT code, r²SCAN single point, 11 runs (10 atoms): from 12 s (64 k-points, spin-polarised) to 35 s (192 k-points, spin-polarised, light settings) on 4 vCPUs (AMD EPYC), summing to 4.1 min.", "Our DFT code, r²SCAN single point, 2 runs (20 atoms, spin-polarised, light settings): 15 s (96 k-points) and 15 s (98 k-points) on 16 vCPUs (AMD EPYC).", "Our DFT code, r²SCAN relaxation (10 atoms, 196 k-points, 6 steps): 20 s on 4 vCPUs (AMD EPYC).", "Our DFT code, r²SCAN single point with band energies (10 atoms, 256 k-points, bands at 126 k-points): 14 s on 16 vCPUs (AMD EPYC).", "Our DFT code, r²SCAN single point with density of states (10 atoms, 147 k-points, 1,176-point k-mesh for the density of states): 12 s on 16 vCPUs (AMD EPYC).", "Our DFT code, r²SCAN+SOC single point with density of states (10 atoms, 147 k-points, 1,176-point k-mesh for the density of states): 33 s on 16 vCPUs (AMD EPYC).", "Together these used 42 vCPU-minutes."]}}